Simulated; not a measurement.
{"formula": "La3Rh4As4", "space_group": "Immm", "property": "Bader charges", "method": {"name": "r²SCAN, with Bader's analysis of the density", "program": "our DFT code", "known_error": "In our tests on over 100 crystals, our DFT code's and VASP's mean charges of an element differed by 0.01 e in the median, and by about 0.3 e at most, in perchlorates, where our DFT code's match a calculation with all the electrons."}, "notes": ["Sites are numbered by element in the order of the structure's list, and are given only where an element's atoms differ by 0.05 e or more.", "A Bader charge is not an oxidation state: in a salt it's usually smaller, and in an alloy it also counts how the atoms share the space.", "Our own script averages the atoms' charges, and gives any maximum of the density on a bond between two like atoms of a non-metal or metalloid to those atoms.", "Electrons between the atoms, as in an electride, count as an atom's unless the density has a maximum there."], "values": {"mean_charges_e": {"La": 1.59, "Rh": -0.59, "As": -0.6}, "charges_of_unlike_sites_e": {"Rh1": -0.37, "Rh2": -0.82, "As1": -0.82, "As2": -0.38}, "mean_basin_volumes_Å3": {"La": 20.9, "Rh": 19.9, "As": 20.1}}, "structure": {"cell": {"a": 4.121, "b": 4.248, "c": 25.448}, "sites": [["La", "2a", 0, 0, 0], ["La", "4j", 0.5, 0, 0.3538], ["Rh", "4i", 0, 0, 0.2485], ["Rh", "4j", 0.5, 0, 0.0981], ["As", "4i", 0, 0, 0.4483], ["As", "4j", 0.5, 0, 0.1943]], "relaxed_in": "r²SCAN", "starting_structure": "a calculated one from the Open Quantum Materials Database"}, "ground_state": {"method": "r²SCAN", "program": "our DFT code", "energy_above_hull_meV_per_atom": 12, "magnetic_order": "none"}, "run_times": {"this_property": ["Our DFT code, r²SCAN single point with Bader charges (11 atoms, 400 k-points): 43 s on 4 vCPUs (AMD EPYC)."]}}